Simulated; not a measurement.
{"formula": "Hf4AgIn", "space_group": "Cmmm", "property": "Bader charges", "method": {"name": "r²SCAN, with Bader's analysis of the density", "program": "our DFT code", "known_error": "In our tests on over 100 crystals, our DFT code's and VASP's mean charges of an element differed by 0.01 e in the median, and by about 0.3 e at most, in perchlorates, where our DFT code's match a calculation with all the electrons."}, "notes": ["A Bader charge is not an oxidation state: in a salt it's usually smaller, and in an alloy it also counts how the atoms share the space.", "Our own script averages the atoms' charges, and gives any maximum of the density on a bond between two like atoms of a non-metal or metalloid to those atoms.", "Electrons between the atoms, as in an electride, count as an atom's unless the density has a maximum there.", "The values leave out spin–orbit coupling."], "values": {"mean_charges_e": {"Hf": 0.54, "Ag": -1.06, "In": -0.74}, "mean_basin_volumes_Å3": {"Hf": 19.2, "Ag": 23.8, "In": 24.9}, "electrons_outside_the_atoms_per_formula_unit": 0.35}, "structure": {"cell": {"a": 4.342, "b": 13.483, "c": 4.339}, "sites": [["Hf", "4i", 0, 0.3298, 0], ["Hf", "4j", 0, 0.1691, 0.5], ["Ag", "2a", 0, 0, 0], ["In", "2c", 0.5, 0, 0.5]], "relaxed_in": "r²SCAN", "starting_structure": "a calculated one from the Alexandria database"}, "ground_state": {"method": "r²SCAN", "program": "our DFT code", "energy_above_hull_meV_per_atom": 26, "magnetic_order": "none"}, "notes_on_the_results": {"notes": ["The density has maxima away from the nuclei, whose 0.35 electrons per formula unit belong to no atom.", "The remaining notes are on the crystal's structure and ground state.", "Started from a learned potential's guess instead, DFT relaxes the crystal into another form, with space group Cmmm and 21.39 Å³ per atom, which is 14 meV per atom lower.", "Another structure of this formula, one from Alexandria in space group Cmmm too, with much the same sites, lies 14 meV per atom below the crystal."]}, "run_times": {"this_property": ["Our DFT code, r²SCAN single point with Bader charges (6 atoms, 672 k-points): 46 s on 4 vCPUs (AMD EPYC)."]}}